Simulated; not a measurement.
{"step": "MoI* + H* → Mo* + HI*", "face": "Mo(110)", "about": "Part of a network of reactions for the thermal atomic layer deposition of Mo on itself. The slab was cut from the crystal at rev-vdW-DF2's lattice (a = 3.149 Å), and is 6.7 Å thick, with its lowest 50% of atoms held. In rev-vdW-DF2's tests of this slab with Cl, CO and an adatom, a finer k-mesh than the energies' moved an energy of adsorption by up to 0.03 eV (1.5%), a wider cell (where the site was the same) by 0.02 eV (0.8%), and more held layers by 0.02 eV (0.9%), where the percentages are of those energies' mean size. ", "method": "Plane-wave PAW DFT in our DFT code. rev-vdW-DF2 made the structures and vibrations, from starts that learned potentials proposed, and r²SCAN+rVV10, optB88-vdW and RPBE are single points on those structures. optB88-vdW is close kin to rev-vdW-DF2, so their agreement shows little, and RPBE has no dispersion, so it binds large fragments too weakly. A star marks what is adsorbed. Each fragment is alone in its cell on a clean face, where a film that grows is crowded and rough. Energies are electronic, with no zero-point energy unless they say so. The slab is Mo64, with its lowest 32 atoms held, in a cell of 1.12 nm² by 25 Å, with a dipole correction. Its k-mesh is 2×2 shifted for structures and 3×3 for energies, which are extrapolated from a Gaussian smearing of 0.2 eV. Each energy had a search for lower electronic states. rev-vdW-DF2's also tested for a magnet, and the other methods have spin only where it found one. Reactants and products are each at their lowest found, and apart, from runs that aren't among those timed here.", "search": "The learned potential PET-MAD began 36 scans and 80 guesses with the bonds half made, and refined the lowest.", "known_errors": ["Against 9 binding energies of H, O and small molecules on Ru, Rh and Ir, derived from measurements, the mean absolute error was 0.33 eV (29% of the mean size) in rev-vdW-DF2, 0.49 (43%) in r²SCAN+rVV10, 0.33 (29%) in optB88-vdW and 0.29 (25%) in RPBE. In rev-vdW-DF2, all of them were too strong. RPBE's error is mostly that of NH₃ and two alkanes, which it binds too weakly or not at all. In rev-vdW-DF2, 7 differences between them of over 0.2 eV (0.61 on average) were 25% off, and 100% had the right sign. So rev-vdW-DF2 missed our pass mark (0.2 eV and 25%, with differences under 50% off and 85% right in sign). Trends between faces are barely tested. No measured case had a halogen, a precursor or a large ligand, or was on Mo or a compound.", "In all 26 whole reactions that were checked against tabulated enthalpies (of metal halides, carbonyls and RuO₄), all four methods put the way from the gaseous precursor to the film too far uphill, by a mean 1.6 to 1.9 eV a molecule (47% to 57% of the mean size). Their spread doesn't show this error, and how it's shared among the steps is unknown.", "A random 162 steps were searched again on PET-MAD alone, about three times as hard and from another seed. In rev-vdW-DF2 its top was over 0.1 eV lower (about 14% of a typical barrier) in 24, and that much higher in 11. Only 10 of the lower ones were converged saddles that lead to the products, and those were at most 0.5 eV lower.", "As a test of the program alone, VASP made r²SCAN+rVV10 single points on the same structures for 1099 steps of smaller fragments without spin. Its barriers differed from our DFT code's by a mean 0.004 eV (0.6% of their mean size), and by at most 0.03."], "outcome": "Its barrier is unknown, which doesn't show that the step is slow. The search with the potential found no path from these reactants to these products.", "reaction_energy_eV": {"rev-vdW-DF2": 2.33, "r²SCAN+rVV10": 2.55, "optB88-vdW": 2.32, "RPBE": 2.22, "range": "0.33 eV, 14% of their mean size (0.23 eV without RPBE)", "signs": "agree"}, "run_times": ["a search for a fragment's poses with the learned potential PET-MAD (66 atoms): 122 s on 16 vCPUs (AMD EPYC).", "a search for a step's saddles with the learned potential PET-MAD (67 atoms): 422 s on 16 vCPUs (AMD EPYC)."]}